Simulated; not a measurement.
{"material": "ZnO with Cd on 16.7% of the cation sites, stress-free", "series": ["ZnO with 8 X on cation sites, in a cell of 48 formula units, stress-free: the element X changes", "ZnO with n Cd on cation sites, in a cell of 48 formula units, stress-free: the number n changes", "Wurtzites with 8 Cd on cation sites, in a cell of 48 formula units, stress-free: the host changes"], "method": "Plane-wave PAW DFT in our DFT code, with static nuclei, in a neutral periodic cell of 48 formula units, Zn40Cd8O48. Structures were searched with the learned potential PET-MAD, which also proposed the steps, and relaxed on r²SCAN+rVV10's forces at the k-point (¼, ¼, ¼). Values in r²SCAN, PBEsol and LDA are each relaxed again in that functional, on its own lattice, and HSE06's are single points on the r²SCAN+rVV10 structures. Energies, gaps and charges are taken on four k-points that include Γ, after a search for lower electronic states, which also tries spin in the main method, and in the others if the gap is narrow. A gap is between the last filled and the first empty level there, a defect's included. The smooth cutoff is centred at 570 eV, or 510 eV in HSE06. The cell's size and c/a are free, and it keeps its hexagonal shape. The cations are in one fixed quasi-random arrangement. Coordinations are Hoppe's effective ones, with their weighted bond lengths. The dopants' and vacancies' sites aren't searched again in the reversed state, so it can differ in energy. Uniform reversal is a climbing elastic band on which the columns of atoms along c are held in step. The atoms are otherwise free. A barrier is its top over the starting state. That top wasn't tested for a second unstable direction, so a lower way may lie beside it. The polarisation is half the charge that a reversal moves along c, by Berry phases. Those phases, and the images' and the reversed state's energies, are at (¼, ¼, ¼). The steepest slope is the field along c at which the band's own path would run downhill throughout. Nothing is relaxed in a field, so it only estimates the intrinsic coercive field. Real films switch by nuclei and moving walls, at lower fields. The free path holds no atoms, and its barrier depends on the cell's size. It was searched with PET-MAD, on which its way between the saddles rests. The other methods have only the saddle that is highest in the main one.", "known_errors": ["The checks against measurements give mean differences, for r²SCAN+rVV10 unless another method is named. Our marks were set beforehand. A value's is in brackets, and changes between compositions or stresses have to be within 50% of their size, with 80% going the right way.", "The polarisation, against the remanent one of AlScN, AlBN, AlYN, AlGdN, GaScN and ZnMgO films: 7% off on 15 values (mark 10%); the changes are 37% off; 6 of 6 go the right way. This met our marks.", "The steepest slope of a uniform reversal's energy against its polarisation, in stress-free cells, against alloy films' coercive fields: 4.0 times as large on 9 values (mark 50%). This missed our marks. In clamped AlScN it's 6 times. Films switch by nuclei and moving walls.", "That slope's relative changes, against those of coercive fields: the changes are 39% off; 12 of 14 go the right way. This met our marks.", "Barriers have no measured values. Other dopants weren't checked, nor the effects of vacancies.", "VASP's r²SCAN+rVV10 differs by 1% on 6 barriers (of 228 meV per formula unit on average).", "In undoped crystals, on 24 barriers (of 409 meV per formula unit on average), the differences from the RPA are 3% for r²SCAN+rVV10, 4% for r²SCAN, 8% for PBEsol, 4% for LDA and 2% for HSE06.", "The free path is searched twice, the second time harder, and the lower sound one is kept. ", "Our DFT code warns that the Berry phases' mesh is coarse, but 2×2×4 k-points changed 7 polarisations by 0.2% at most.", "Another quasi-random arrangement of the dopants changed 12 uniform barriers by 4% on average, and 19 meV per formula unit at most."], "starting_state": {"r²SCAN+rVV10": {"a_A": 3.288, "c_A": 5.269, "c_over_a": 1.603, "mean_u": 0.3813, "least_and_most_buckling_of_a_column_A": [0.42, 0.68], "volume_per_cation_site_A3": 24.66, "by_element": {"Zn": {"coordination": 4.0, "bond_A": 1.971, "bader_charge_e": 1.29}, "Cd": {"coordination": 4.0, "bond_A": 2.171, "bader_charge_e": 1.21}, "O": {"coordination": 3.9, "bond_A": 1.99, "bader_charge_e": -1.27}}}, "gap_eV": {"r²SCAN+rVV10": 0.89, "HSE06": 2.17}}, "uniform_reversal": {"by the layered hexagonal structure": {"motion": "Each buckled layer flattens, and buckles the other way.", "barrier_meV_per_formula_unit": {"r²SCAN+rVV10": 102.0, "r²SCAN": 113.1, "PBEsol": 115.3, "LDA": 117.6, "HSE06": 127.4}, "polarisation_uC_per_cm2": {"r²SCAN+rVV10": 81.3, "r²SCAN": 80.8, "PBEsol": 81.8, "LDA": 84.3}, "steepest_slope_as_a_field_there_and_back_MV_per_cm": {"r²SCAN+rVV10": [16.4, 16.3], "r²SCAN": [17.6, 17.5], "PBEsol": [17.8, 18.1], "LDA": [18.5, 18.7]}, "reversed_state's_energy_meV_per_formula_unit": {"r²SCAN+rVV10": 0.5, "r²SCAN": 0.4, "PBEsol": 0.4, "LDA": 0.4}, "r²SCAN+rVV10": {"anions'_mean_travel_against_the_cations_A": 1.251, "effective_charge_of_an_anion_over_that_travel_e": -2.0, "images": {"charge_switched_uC_per_cm2": [0.0, 6.3, 13.9, 23.5, 36.1, 54.1, 81.6, 106.5, 125.3, 138.8, 148.6, 156.3, 162.5], "energy_meV_per_formula_unit": [0.0, 6.4, 23.7, 47.7, 73.5, 94.8, 102.5, 96.4, 75.5, 48.5, 24.2, 6.8, 0.5], "largest_force_left_eV_per_A": 0.03}}, "top": {"r²SCAN+rVV10": {"a_A": 3.476, "c_A": 4.524, "c_over_a": 1.301, "mean_u": 0.5004, "least_and_most_buckling_of_a_column_A": [0.0, 0.0], "volume_per_cation_site_A3": 23.67, "by_element": {"Zn": {"coordination": 4.3, "bond_A": 2.027, "bader_charge_e": 1.31}, "Cd": {"coordination": 4.8, "bond_A": 2.215, "bader_charge_e": 1.24}, "O": {"coordination": 4.3, "bond_A": 2.05, "bader_charge_e": -1.29}}}, "gap_eV": {"r²SCAN+rVV10": 1.07, "HSE06": 2.26}}}}, "lowest_free_path_found": {"search": "PET-MAD relaxed 10 paths, towards 1 reversed state. The one that was kept, by its r²SCAN+rVV10 top, began as the route by the layered hexagonal structure, taken by single columns. It has 16 high summits in PET-MAD, of which r²SCAN+rVV10 refined 2.", "barrier_meV_per_formula_unit": {"r²SCAN+rVV10": 59.4, "r²SCAN": 54.9, "PBEsol": 53.0, "LDA": 59.7, "HSE06": 50.5}, "r²SCAN+rVV10": {"barrier_eV_per_cell": 2.85, "barrier_over_the_lowest_uniform_one": 0.58, "columns_at_the_top": {"under a fifth of the way": 15, "on their way": 1, "over four fifths of the way": 8}}, "top": {"r²SCAN+rVV10": {"a_A": 3.322, "c_A": 5.247, "c_over_a": 1.579, "mean_u": 0.4643, "least_and_most_buckling_of_a_column_A": [-0.65, 0.66], "volume_per_cation_site_A3": 25.08, "by_element": {"Zn": {"coordination": 3.9, "bond_A": 1.969, "bader_charge_e": 1.29}, "Cd": {"coordination": 3.9, "bond_A": 2.175, "bader_charge_e": 1.22}, "O": {"coordination": 3.8, "bond_A": 1.988, "bader_charge_e": -1.28}}}, "gap_eV": {"r²SCAN+rVV10": 0.92, "HSE06": 2.2}}}, "changes": {"from": "ZnO, stress-free", "the barrier to uniform reversal by the layered hexagonal structure, in meV per formula unit": {"r²SCAN+rVV10": -5.6, "r²SCAN": -5.7, "PBEsol": -6.4, "LDA": -6.8, "HSE06": -3.8, "methods_agree_on_the_sign": "yes"}, "the barrier on the lowest free path found, in meV per formula unit": {"r²SCAN+rVV10": -7.5, "r²SCAN": -7.0, "PBEsol": -6.8, "LDA": -7.5, "HSE06": -5.2, "methods_agree_on_the_sign": "yes"}, "the polarisation that reverses by the layered hexagonal structure, in μC/cm²": {"r²SCAN+rVV10": -4.1, "r²SCAN": -4.1, "PBEsol": -3.8, "LDA": -4.0, "methods_agree_on_the_sign": "yes"}}, "r²SCAN+rVV10_structure_at_the_top_by_the_layered_hexagonal_structure": {"cell_A": [[10.429, 0.0, 0.0], [0.0, 12.042, 0.0], [0.0, 0.0, 9.047]], "fractional_positions": {"Zn": "0.0017 0.0021 0.9695; 0.1634 0.2473 0.9694; 0.0004 0.1636 0.2197; 0.1630 0.4092 0.2178; 0.9943 0.0021 0.4712; 0.1593 0.2472 0.4708; 0.9965 0.1665 0.7210; 0.1560 0.4088 0.7226; 0.0036 0.5017 0.9674; 0.1617 0.7546 0.9698; 0.0034 0.6697 0.2195; 0.1632 0.9220 0.2174; 0.9981 0.5026 0.4734; 0.1581 0.7541 0.4709; 0.9975 0.6659 0.7218; 0.1603 0.9217 0.7229; 0.3284 0.0023 0.9690; 0.4976 0.2470 0.9703; 0.3299 0.1702 0.2173; 0.5004 0.4051 0.2169; 0.5043 0.2436 0.4689; 0.3282 0.1660 0.7221; 0.3294 0.4930 0.9694; 0.4999 0.7517 0.9682; 0.4984 0.9264 0.2197; 0.5067 0.7550 0.4727; 0.5020 0.9217 0.7209; 0.8361 0.2524 0.9682; 0.6672 0.1650 0.2216; 0.6735 0.0006 0.4715; 0.8336 0.2490 0.4728; 0.6719 0.1649 0.7190; 0.8379 0.4170 0.7213; 0.6672 0.5002 0.9680; 0.8383 0.7477 0.9683; 0.8383 0.9190 0.2220; 0.6719 0.5008 0.4711; 0.8373 0.7514 0.4734; 0.6731 0.6707 0.7213; 0.8374 0.9153 0.7194", "Cd": "0.3312 0.0023 0.4705; 0.5068 0.4091 0.7203; 0.3299 0.6634 0.2197; 0.3312 0.4941 0.4707; 0.3313 0.6708 0.7211; 0.6696 0.0004 0.9703; 0.8402 0.4144 0.2198; 0.6699 0.6704 0.2198", "O": "0.9999 0.0026 0.2193; 0.1622 0.2460 0.2167; 0.9974 0.1651 0.4737; 0.1483 0.4080 0.4701; 0.9968 0.0035 0.7220; 0.1631 0.2453 0.7239; 0.9972 0.1668 0.9675; 0.1621 0.4120 0.9709; 0.0163 0.5094 0.2193; 0.1554 0.7612 0.2153; 0.0002 0.6650 0.4740; 0.1505 0.9145 0.4705; 0.0009 0.5015 0.7221; 0.1500 0.7603 0.7259; 0.0004 0.6649 0.9677; 0.1650 0.9199 0.9703; 0.3306 0.0042 0.2133; 0.5001 0.2412 0.2191; 0.3305 0.1836 0.4683; 0.5175 0.4081 0.4633; 0.3297 0.0000 0.7265; 0.5000 0.2287 0.7204; 0.3307 0.1683 0.9716; 0.4998 0.4140 0.9739; 0.3325 0.4803 0.2126; 0.4985 0.7675 0.2199; 0.3322 0.6818 0.4712; 0.5135 0.9164 0.4756; 0.3185 0.4888 0.7284; 0.5148 0.7584 0.7214; 0.3316 0.6641 0.9705; 0.4863 0.9141 0.9652; 0.6692 0.9996 0.2271; 0.8347 0.2354 0.2243; 0.6697 0.1655 0.4705; 0.8347 0.4164 0.4785; 0.6728 0.0001 0.7149; 0.8334 0.2513 0.7171; 0.6688 0.1814 0.9705; 0.8372 0.4177 0.9628; 0.6551 0.4929 0.2127; 0.8490 0.7580 0.2260; 0.6692 0.6653 0.4781; 0.8349 0.9160 0.4709; 0.6811 0.5076 0.7266; 0.8368 0.7523 0.7162; 0.6687 0.6691 0.9632; 0.8483 0.9088 0.9708"}}, "run_times": ["one route's r²SCAN+rVV10 relaxations and elastic bands in our DFT code, with starts and steps from PET-MAD (96 atoms): 442 s on 8 vCPUs (AMD EPYC).", "a search for paths with PET-MAD, and its r²SCAN+rVV10 saddles in our DFT code, 2 runs (96 atoms): 2,212 to 3,941 s each on 16 vCPUs (Intel Xeon).", "r²SCAN+rVV10 single points in our DFT code, with a search for lower electronic states and Bader charges (96 atoms): 981 s on 8 vCPUs (Intel Xeon).", "the phases, bands and saddle relaxed again in r²SCAN, in our DFT code, with steps from PET-MAD (96 atoms): 408 s on 8 vCPUs (Intel Xeon).", "r²SCAN single points in our DFT code, with a search for lower electronic states (96 atoms): 144 s on 8 vCPUs (Intel Xeon).", "the phases, bands and saddle relaxed again in PBEsol, in our DFT code, with steps from PET-MAD (96 atoms): 311 s on 8 vCPUs (AMD EPYC).", "PBEsol single points in our DFT code, with a search for lower electronic states (96 atoms): 785 s on 8 vCPUs (Intel Xeon).", "the phases, bands and saddle relaxed again in LDA, in our DFT code, with steps from PET-MAD (96 atoms): 325 s on 8 vCPUs (Intel Xeon).", "LDA single points in our DFT code, with a search for lower electronic states (96 atoms): 641 s on 8 vCPUs (Intel Xeon).", "HSE06 single points in our DFT code, with a search for lower electronic states (96 atoms): 4,422 s on 16 vCPUs (AMD EPYC).", "r²SCAN+rVV10 single points in our DFT code, with a search for lower electronic states and Berry phases (96 atoms): 247 s on 8 vCPUs (Intel Xeon).", "r²SCAN single points in our DFT code, with a search for lower electronic states and Berry phases (96 atoms): 190 s on 8 vCPUs (Intel Xeon).", "PBEsol single points in our DFT code, with a search for lower electronic states and Berry phases (96 atoms): 146 s on 8 vCPUs (Intel Xeon).", "LDA single points in our DFT code, with a search for lower electronic states and Berry phases (96 atoms): 110 s on 8 vCPUs (AMD EPYC)."]}